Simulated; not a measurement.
{"formula": "TlEuS2", "space_group": "R-3m", "property": "band gap", "method": {"name": "HSE06, without phonons or spin–orbit coupling", "program": "dft", "known_error": "We have no test on trivalent europium, whose empty 4f level may set the gap, and in our tests on three chalcogenides of divalent europium, whose gaps start from 4f levels, HSE06 was 1 to 1.5 eV narrower than the measured gap."}, "notes": ["Whether the gap is direct is judged in the zone of the magnetic cell, which is twice as large as the crystal's primitive cell and folds its bands.", "Spin–orbit coupling, which is left out, may narrow or close this gap.", "In our tests on 202 insulators with thallium, it took 0.15 eV off the gap in the median, and up to 1.0.", "HSE06 with spin–orbit coupling isn't set up here for magnets.", "The remaining notes are on the crystal's structure and ground state.", "r²SCAN can make the volume of a compound of divalent Eu 5% too small. It also binds trivalent Eu too weakly, by about 0.6 eV for each Eu atom beyond its usual error, in our test against measurement."], "caution": "The crystal's structure or ground state is in some doubt; see the notes after the results.", "structure": {"cell": {"a": 4.145, "c": 21.399}, "sites": [["Tl", "3a", 0, 0, 0], ["Eu", "3b", 0, 0, 0.5], ["S", "6c", 0, 0, 0.2362]], "relaxed_in": "r²SCAN+rVV10", "starting_structure": "a calculated one from the Materials Project"}, "values": {"band_gap_eV": 0.42, "gap_type": "indirect", "least_direct_gap_eV": 1.05, "band_gap_with_spin_orbit_eV": null}, "ground_state": {"method": "r²SCAN+rVV10", "program": "dft", "energy_above_hull_meV_per_atom": 34, "band_gap_eV": 0.0, "band_gap_with_spin_orbit_eV": 0.0, "magnetic_order": "antiferromagnetic"}, "notes_on_the_results": {"notes": ["The remaining notes are on the crystal's structure and ground state.", "Its Eu has a moment of about 6 μB, which marks it as trivalent, or nearly so. The real trivalent ion has no moment in its ground state, since its orbital moment, which is left out here, cancels its spin. r²SCAN+rVV10 also puts its one empty majority-spin 4f level at or just above the Fermi level, which closes any real gap or makes it far too narrow.", "r²SCAN puts europium's filled 4f states too high, which often closes a gap. In that functional the crystal's electrons nearly fill whole bands, so the real one may well be a semiconductor.", "r²SCAN+rVV10 can choose the wrong magnetic order in a metal."]}, "run_times": {"this_property": ["HSE06 single point with band energies (8 atoms, 100 k-points, bands at 6 k-points, spin-polarised): 59 s on 16 vCPUs (AMD EPYC).", "PBEsol+U single point (8 atoms, 16 k-points, spin-polarised): 5 s on 4 vCPUs (AMD EPYC).", "PBEsol+U search for the lowest filling of the orbitals (8 atoms, 16 k-points, spin-polarised, light settings): 97 s on 4 vCPUs (AMD EPYC).", "PBEsol+U single point (8 atoms, 16 k-points, spin-polarised): 9 s on 4 vCPUs (AMD EPYC).", "HSE06 single point with band energies (8 atoms, 100 k-points, bands at 6 k-points, spin-polarised): 2.4 h on 16 vCPUs (AMD EPYC).", "Together these used 39 vCPU-hours."]}}